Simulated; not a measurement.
{"formula": "C14H16CdN10O8", "space_group": "P-1", "property": "Bader charges", "method": {"name": "r²SCAN+rVV10, with Bader's analysis of the density", "program": "our DFT code", "known_error": "In our tests on over 100 crystals, our DFT code's and VASP's mean charges of an element differed by 0.01 e in the median, and by about 0.3 e at most, in perchlorates, where our DFT code's match a calculation with all the electrons."}, "notes": ["Sites are numbered by element in the order of the structure's list, and are given only where an element's atoms differ by 0.05 e or more.", "A Bader charge is not an oxidation state: in a salt it's usually smaller, and in an alloy it also counts how the atoms share the space.", "Our own script averages the atoms' charges, and gives any maximum of the density on a bond between two like atoms of a non-metal or metalloid to those atoms.", "The remaining notes are on the crystal's structure and ground state.", "In a crystal of molecules, the gap in r²SCAN+rVV10 was typically 35 to 45% narrower than by G₀W₀ in our tests."], "structure": {"cell": {"a": 6.008, "b": 7.183, "c": 12.131, "alpha": 85.05, "beta": 87.21, "gamma": 63.67}, "sites": [["Cd", "1a", 0, 0, 0], ["C", "2i", 0.0081, 0.659, 0.1776], ["C", "2i", 0.1648, 0.7304, 0.2312], ["C", "2i", 0.2725, 0.6389, 0.3329], ["C", "2i", 0.3362, 0.962, 0.2235], ["C", "2i", 0.3823, 0.0486, 0.6258], ["C", "2i", 0.4196, 0.7132, 0.3796], ["C", "2i", 0.4532, 0.8771, 0.3246], ["O", "2i", 0.121, 0.7293, 0.6012], ["O", "2i", 0.2487, 0.1481, 0.5476], ["O", "2i", 0.367, 0.7752, 0.9213], ["O", "2i", 0.3932, 0.8748, 0.6737], ["N", "2i", 0.0552, 0.4902, 0.7819], ["N", "2i", 0.1006, 0.2579, 0.9199], ["N", "2i", 0.1954, 0.8901, 0.1774], ["N", "2i", 0.2071, 0.4953, 0.8563], ["N", "2i", 0.2339, 0.357, 0.939], ["H", "2i", 0.0132, 0.2061, 0.4521], ["H", "2i", 0.0711, 0.6505, 0.6593], ["H", "2i", 0.2401, 0.5126, 0.3732], ["H", "2i", 0.2712, 0.8312, 0.6398], ["H", "2i", 0.3423, 0.6663, 0.8876], ["H", "2i", 0.3609, 0.0889, 0.1785], ["H", "2i", 0.5158, 0.7112, 0.968], ["H", "2i", 0.4896, 0.3538, 0.5422]], "relaxed_in": "r²SCAN+rVV10", "starting_structure": "a measured one from the Crystallography Open Database"}, "values": {"mean_charges_e": {"Cd": 1.35, "C": 0.56, "O": -1.26, "N": -0.62, "H": 0.45}, "charges_of_unlike_sites_e": {"C1": 1.03, "C2": 0.55, "C3": 0.03, "C4": 0.57, "C5": 1.71, "C6": 0.01, "C7": 0.0, "N1": -0.72, "N2": -0.76, "N3": -1.31, "N4": -0.16, "N5": -0.16, "H1": 0.65, "H2": 0.63, "H3": 0.11, "H4": 0.67, "H5": 0.63, "H6": 0.13, "H7": 0.63, "H8": 0.12}, "mean_basin_volumes_Å3": {"Cd": 15.7, "C": 8.6, "O": 18.1, "N": 13.2, "H": 3.3}}, "ground_state": {"method": "r²SCAN+rVV10", "program": "our DFT code", "energy_above_hull_meV_per_atom": 206, "magnetic_order": "none"}, "notes_on_the_results": {"notes": ["The remaining notes are on the crystal's structure and ground state.", "Its volume ends 8% smaller than in the measured structure from which it began. The calculation leaves out thermal and zero-point expansion."]}, "run_times": {"this_property": ["Our DFT code, r²SCAN+rVV10 single point with Bader charges (49 atoms, 96 k-points): 41 s on 16 vCPUs (Intel Xeon)."]}}